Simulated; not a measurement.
{"formula": "Cr3Pt", "space_group": "Pm-3n", "property": "relaxed structure and formation energy", "method": {"name": "r²SCAN", "program": "dft", "known_error": "On magnetic metals in our tests, it missed measured formation enthalpies by 0.08 eV per atom and volumes by 2% on average. Its competing phases and elements may have used one too. Put on one zero, their energies agreed within 0.13 meV per atom in nine of ten, but about one magnetic run in fifty ended in another state."}, "notes": ["A learned potential took the relaxation's first steps, and DFT finished it. No distortion of lower symmetry was looked for, except any that an order of spins or orbitals brings, so the crystal may be unstable against one.", "The values with spin–orbit coupling rest on a further run, with no atom moved and the spins started along c. All the others leave it out.", "The hull is built from a list of measured and predicted phases of these elements, in the same method. Most of those were relaxed by a learned potential and then loosely by DFT, which in a few left the potential's cell as it was.", "In our tests the cohesive energies of 22 transition metals missed by 0.4 eV per atom on average, and a compound carries its elements' errors in proportion.", "The states at the Fermi level are averaged over about 0.1 eV.", "The formation energy is relative to antiferromagnetic bcc Cr and fcc Pt.", "r²SCAN puts the magnetic metals Cr, Fe and Co too low in energy beside many of their compounds, so one that has been made can seem unstable, most of all where that element is among its competing phases. In our tests, the formation energies of CoSb, Co₂P, Zr₂Co, HfCo₂, FeGe, FeSi and Cr₃Si lay about 0.1 to 0.2 eV per atom above measured ones, but those of Pt's alloys with Cr or Fe (CrPt₃, FePt, FePt₃ and Fe₃Pt) lay about as far below.", "r²SCAN can give a metal moments that are too large, or that the real one lacks, and can choose the wrong order.", "r²SCAN's large moments on Cr made several metals' volumes over 5% too large in our tests."], "caution": "Some of these results are doubtful; see the notes after them.", "structure": {"cell": {"a": 4.815}, "sites": [["Cr", "6c", 0.25, 0, 0.5], ["Pt", "2a", 0, 0, 0]], "relaxed_in": "r²SCAN", "before_relaxation": {"source": "a measured one from the Crystallography Open Database", "space_group": "Pm-3n", "cell": {"a": 4.706}, "sites": [["Cr", "6c", 0.25, 0, 0.5], ["Pt", "2a", 0, 0, 0]]}}, "values": {"formation_energy_eV_per_atom": -0.146, "energy_above_hull_meV_per_atom": 93, "cohesive_energy_eV_per_atom": 4.18, "band_gap_eV": 0.0, "states_at_fermi_level_per_eV_per_atom": 0.59, "unenhanced_sommerfeld_coefficient_mJ_per_K2_per_mol_of_atoms": 1.39, "density_g_per_cm3": 10.45, "volume_Å3_per_atom": 13.95, "magnetic_order": "antiferromagnetic", "kind_of_order_is_decided_in_this_method": true, "net_moment_μB_per_formula_unit": 0.0, "formation_energy_with_spin_orbit_eV_per_atom": -0.147, "band_gap_with_spin_orbit_eV": 0.0, "states_at_fermi_level_with_spin_orbit_per_eV_per_atom": 0.62, "dimensions_of_bonding": 3, "is_polar": false, "nearest_neighbours_Å": {"Cr–Cr": 2.41, "Cr–Pt": 2.69}, "neighbours": {"Cr": "10 Cr (2 at 2.41 and 8 at 2.95 Å) and 4 Pt at 2.69 Å", "Pt": "12 Cr at 2.69 Å [icosahedron]"}, "lowest_mixture_of_other_formulas": [{"formula": "CrPt", "space_group": "P4/mmm", "share_of_atoms": 0.5, "formation_energy_eV_per_atom": -0.477, "structure_is_from": "the Materials Project"}, {"formula": "Cr", "share_of_atoms": 0.5}], "energy_above_that_mixture_meV_per_atom": 93}, "measured": ["Measured at an unlisted temperature: a = 4.706 Å (Transactions of the American Institute of Mining, Metallurgical and Petroleum Engineers 206, 265, 1956; COD 1524445). The relaxed volume is 7.1% larger.", "Measured: volume 13.03 Å³/atom (diffraction).", "Measured: volume 13.08 Å³/atom (diffraction)."], "notes_on_the_results": {"notes": ["Its volume ends 7% larger than in the measured structure from which it began, which is beyond the usual error.", "Another structure of this formula, one built by analogy with a form of Mn₃Pt, in space group Cmcm, lies 26 meV per atom above the crystal.", "The relaxed crystal is itself among the listed phases, one from the Materials Project, and the Materials Project or the COD lists a sample in its space group.", "In its magnetic order, a distortion strains the crystal by up to 0.5% and shifts atoms by up to 0.02 Å, which is averaged out in the structure that is given."]}, "run_times": {"relaxation_and_ground_state": ["r²SCAN single point, 21 runs (8 atoms): from 5 s to 33 s (both of those: 500 k-points, spin-polarised, light settings) on 4 vCPUs (AMD EPYC), summing to 4.3 min.", "r²SCAN single point, 12 runs (spin-polarised): from 9 s (16 atoms, 6×6×6 k-mesh, light settings) to 24 s (16 atoms, 432 k-points) on 16 vCPUs, summing to 3.2 min.", "r²SCAN relaxation, 9 runs (spin-polarised): from 7 s (8 atoms, 500 k-points, 6 steps) to 2.1 min (16 atoms, 160 k-points, 12 steps) on 16 vCPUs, summing to 5.5 min.", "r²SCAN single point with band energies (8 atoms, 864 k-points, bands at 213 k-points, spin-polarised): 20 s on 16 vCPUs (AMD EPYC).", "r²SCAN single point with density of states (8 atoms, 6×6×6 k-mesh, 12×12×12 k-mesh for the density of states, spin-polarised): 12 s on 16 vCPUs (AMD EPYC).", "r²SCAN+SOC single point with density of states (8 atoms, 6×6×6 k-mesh, 12×12×12 k-mesh for the density of states): 4.8 min on 16 vCPUs (AMD EPYC).", "Together these used 4.0 vCPU-hours."]}}